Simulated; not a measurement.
{"formula": "MgHg2S3", "space_group": "Imm2", "property": "quasiparticle band gap", "method": {"name": "G₀W₀ from r²SCAN, without phonons or spin–orbit coupling, but for the values that name the coupling", "program": "dft", "known_error": "In our tests on 16 semiconductors with heavy atoms, none an oxide, G₀W₀ from r²SCAN missed the measured band gap by 0.2 eV on average without spin–orbit coupling, and by 0.13 with it."}, "notes": ["For the gap with spin–orbit coupling, each band edge is moved as the coupling moves it in r²SCAN.", "The DFT code gives the quasiparticle levels, and our own scripts extrapolate them in plane waves and k-points and interpolate them onto a denser mesh of k-points.", "Coordinates of k are in the reciprocal axes of the conventional cell."], "caution": "Some of these results are doubtful; see the notes after them.", "values": {"band_gap_eV": 1.73, "gap_type": "direct, or nearly so", "valence_top_at": "Γ", "conduction_bottom_at": "Γ", "least_direct_gap_eV": 1.73, "numerical_error_eV": 0.08, "quasiparticle_weight_at_valence_top": 0.74, "quasiparticle_weight_at_conduction_bottom": 0.78, "gap_between_the_same_states_in_r²SCAN_eV": 0.97, "gap_between_the_same_states_with_bare_exchange_eV": 6.8, "band_gap_with_spin_orbit_eV": 1.71, "least_direct_gap_with_spin_orbit_eV": 1.71}, "structure": {"cell": {"a": 4.125, "b": 12.313, "c": 5.781}, "sites": [["Mg", "2a", 0, 0, 0], ["Hg", "4d", 0, 0.3348, 0.0057], ["S", "2b", 0, 0.5, 0.2739], ["S", "4d", 0, 0.161, 0.2455]], "relaxed_in": "r²SCAN+rVV10", "starting_structure": "a calculated one from the Alexandria database"}, "ground_state": {"method": "r²SCAN+rVV10", "program": "dft", "energy_above_hull_meV_per_atom": 54, "band_gap_eV": 0.93, "band_gap_with_spin_orbit_eV": 0.91, "magnetic_order": "none"}, "notes_on_the_results": {"notes": ["G₀W₀ starts from r²SCAN without rVV10, whose gap on this structure is 0.97 eV.", "Other k-points, in another valley or along a flat band, lie so near an edge in energy that whether the gap is direct is too close to tell. Taken at face value, the valence band is 0.05 eV lower at a point near k = (0, 0.5, 0) than at Γ.", "On 72 k-points, with the screening and the empty bands cut off at 100 eV, G₀W₀'s gap is an unconverged 1.49 eV. Extrapolating the mesh, from 48 and 72 points, changes that by +0.06 eV. Extrapolating the basis, by runs with harder PAW files and cutoffs of up to 260 eV on a coarser mesh, and by a remainder that is fitted to higher cutoffs in small cells, changes it by +0.17 eV. The numerical error is about ±0.08 eV, mostly from the basis.", "Spin–orbit coupling changes r²SCAN's gap by under 0.02 eV."]}, "run_times": {"this_property": ["G₀W₀@r²SCAN quasiparticle energies with their ground state, 5 runs (6 atoms): from 8 s (2×2×2 k-mesh, 367 bands, 100 eV screening cutoff) to 85 s (2×2×2 k-mesh, 1,432 bands, 260 eV screening cutoff) on 4 vCPUs, summing to 3.1 min.", "G₀W₀@r²SCAN quasiparticle energies with their ground state (6 atoms, 72 k-points, 367 bands, 100 eV screening cutoff): 42 s on 16 vCPUs (Intel Xeon).", "r²SCAN+rVV10 single point with band energies, 2 runs (6 atoms, 144 k-points): 7 s (bands at 1 k-point) and 15 s (bands at 23 k-points) on 4 vCPUs.", "r²SCAN single point, 2 runs (6 atoms): 4 s (64 k-points) and 12 s (243 k-points) on 4 vCPUs (Intel Xeon 6975P-C).", "r²SCAN single point with band energies (6 atoms, 144 k-points, bands at 162 k-points): 7 s on 16 vCPUs (AMD EPYC).", "r²SCAN single point with band energies, 2 runs (6 atoms, 144 k-points): 6 s (bands at 1 k-point) and 7 s (bands at 4 k-points) on 4 vCPUs (Intel Xeon).", "r²SCAN+SOC single point with band energies (6 atoms, 120 k-points, with a search for the band edges over many further k-points): 29 s on 4 vCPUs (AMD EPYC).", "Together these used 31 vCPU-minutes."]}}